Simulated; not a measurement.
{"step": "NH3* + Cl* → NH2* + HCl*", "covered_by": "Cl*, 10 in the cell, or 8.9 a nm²", "face": "Mo(110)", "about": "Part of a network of reactions for the thermal atomic layer deposition of Mo on itself. The slab was cut from the crystal at rev-vdW-DF2's lattice (a = 3.149 Å), and is 6.7 Å thick, with its lowest 50% of atoms held. In rev-vdW-DF2's tests of this slab with Cl, CO and an adatom, a finer k-mesh than the energies' moved an energy of adsorption by up to 0.03 eV (1.5%), a wider cell (where the site was the same) by 0.02 eV (0.8%), and more held layers by 0.02 eV (0.9%), where the percentages are of those energies' mean size. ", "method": "Plane-wave PAW DFT in our DFT code. rev-vdW-DF2 made the structures and vibrations, from starts that learned potentials proposed, and r²SCAN+rVV10, optB88-vdW and RPBE are single points on those structures. optB88-vdW is close kin to rev-vdW-DF2, so their agreement shows little. RPBE has no dispersion, so it binds large fragments too weakly, to the slab and to each other. A star marks what is adsorbed. Energies are electronic, with no zero-point energy unless they say so. PET-MAD ran with D3 dispersion. The slab is Mo64, with its lowest 32 atoms held, in a cell of 1.12 nm² by 25 Å, with a dipole correction. Its k-mesh is 2×2 shifted for structures and 3×3 for energies, which are extrapolated from a Gaussian smearing of 0.2 eV. Each energy had a search for lower electronic states. rev-vdW-DF2's also tested for a magnet, and the other methods have spin only where it found one. In a bond or a structure the slab's atoms are marked (s) and the layer's (l), and z is from the slab's highest atom under the layer alone. Atoms count as bonded within 1.22 times the sum of their covalent radii plus 0.1 Å, and hollows of different stacking aren't told apart. Wavenumbers are with the slab held still, so by the reduced mass the stretch of a bond to one of its atoms is too low, by up to about half where that atom is much the lighter. The layer is held still too, so the stretch of a heavy atom's bond to one of its light atoms can be several times too low. The layer's copies are spectators, and whatever the equation names is added to them. Every structure has that same count, which stay whole on the slab but are arranged anew, and its energy is taken against the layer alone, as its own search arranged it, which needn't be the lowest way. What is added can squeeze the spectators into the rest of a small cell, which can cost more than on a wide face at this coverage. Only a metal atom that is added, bare or in a complex, may bond to spectators, and not if one of its ligands is their like. Any other bond to one counts as another species, and so as another step. Whether such a layer would form, or last at a process's temperature, isn't tested here. Each reactant and product is at its lowest found, in a cell of its own with the whole layer.", "the_layer_alone_in_rev-vdW-DF2": {"copies_by_their_bonds": {"Cl to 3 Mo": 10}}, "search": "The learned potential PET-MAD began 18 scans and 40 guesses with the bonds half made, tried tops in 80 further arrangements of the spectators, and refined the lowest. DFT tried 3 of its lowest paths, and a lower one may exist. Moves between sites, of the spectators too, are taken to be faster than the step.", "known_errors": ["Against 15 barriers of small molecules on Ru, Rh, Ir and NiAl, derived from measurements (three are those of functionals that match molecular beams, one of them RPBE), the mean absolute error was 0.41 eV (46% of the mean size) in rev-vdW-DF2, 0.50 (55%) in r²SCAN+rVV10, 0.35 (39%) in optB88-vdW and 0.16 (18%) in RPBE. On average rev-vdW-DF2 put the 7 from the gas 0.56 eV (77%) too low, the 5 splittings on the surface 0.29 eV (31%) too low and the 3 recombinations 0.28 eV (22%) too high. In rev-vdW-DF2, 29 differences between them of over 0.2 eV (0.87 on average) were 58% off, and 86% had the right sign. So rev-vdW-DF2 missed our pass mark (0.2 eV and 25%, with differences under 50% off and 85% right in sign). RPBE met it. Trends between faces are barely tested. No measured case had a halogen, a precursor or a large ligand, or was on Mo or a silicide.", "That check is of clean faces. Among spectators only two values were checked, water's binding among O on Ru and CO's barrier to burning among O on Rh (with 0.44 of a layer, against the measured 0.5), and the mean absolute error was 0.18 eV (20% of the mean size) in rev-vdW-DF2, 0.33 (37%) in r²SCAN+rVV10, 0.18 (21%) in optB88-vdW and 0.27 (30%) in RPBE. These are too few for a pass.", "A lower arrangement may exist. A fragment that is no step's reactant has seldom had such a start.", "Of 161 random states and tops on covered faces, a search twice as long from another seed found one lower by over 0.1 eV for 29 (18%), by 1.12 eV at most, and only a higher one for 25. It found one for 1 of the 2 that had none.", "In 14 random cases with no spin in the narrower cells, VASP's r²SCAN+rVV10 gave the saddles' heights over their two ends within 0.008 eV of this program's on average (1.0% of their mean size), and 0.04 eV at worst."], "outcome": "The top is a saddle that was converged on DFT's forces, with a negative curvature along its mode. DFT relaxations from its two sides gave the structures before and after it. Those could stop at 0.05 eV/Å, so either may be a shelf and no true minimum.", "top_above_the_reactants_eV": {"covered": {"rev-vdW-DF2": 1.13, "r²SCAN+rVV10": 1.16, "optB88-vdW": 1.17, "RPBE": 0.83, "range": "0.34 eV, 32% of their mean size (0.04 eV without RPBE)"}}, "top_above_the_products_eV": {"covered": {"rev-vdW-DF2": 0.48, "r²SCAN+rVV10": 0.24, "optB88-vdW": 0.56, "RPBE": 0.84, "range": "0.60 eV, 113% of their mean size (0.32 eV without RPBE)"}}, "reaction_energy_eV": {"covered": {"rev-vdW-DF2": 0.65, "r²SCAN+rVV10": 0.92, "optB88-vdW": 0.61, "RPBE": -0.01, "range": "0.93 eV, 170% of their mean size (0.31 eV without RPBE)", "signs": "too near zero to tell"}, "clean": {"rev-vdW-DF2": 1.66, "r²SCAN+rVV10": 1.78, "optB88-vdW": 1.65, "RPBE": 1.62}}, "rates": {"about": "By transition-state theory, at kT/h over the highest in free energy of the top and the two sides, with no tunnelling, diffusion or count of equivalent paths. Where two fragments meet, a constant is per site, and is to be multiplied by both coverages. The adsorbate's atoms vibrate harmonically on a rigid slab, with imaginary modes and those under 50 cm⁻¹ raised to that, which understates the entropy of what is loosely bound. They leave out the layer's own vibrations and the entropy of its arrangements.", "°C": [200, 300, 400], "forward": {"rev-vdW-DF2_zero_point_change_to_the_top_eV": -0.19, "rev-vdW-DF2_prefactor_over_the_top_at_300_°C_per_s": "1.8e+13", "log10_rate_constant_per_s": {"rev-vdW-DF2": [3.2, 5.0, 6.2], "r²SCAN+rVV10": [2.9, 4.7, 6.0], "optB88-vdW": [2.7, 4.6, 5.9], "RPBE": [6.4, 7.6, 8.5], "range": [3.7, 3.0, 2.6], "range_without_RPBE": [0.5, 0.4, 0.3]}}, "backward": {"rev-vdW-DF2_zero_point_change_to_the_top_eV": -0.05, "rev-vdW-DF2_prefactor_over_the_top_at_300_°C_per_s": "9.9e+11", "log10_rate_constant_per_s": {"rev-vdW-DF2": [7.4, 8.2, 8.7], "r²SCAN+rVV10": [10.0, 10.3, 10.6], "optB88-vdW": [6.5, 7.4, 8.1], "RPBE": [3.6, 5.0, 6.1], "range": [6.4, 5.3, 4.5], "range_without_RPBE": [3.5, 2.9, 2.5]}}}, "in_rev-vdW-DF2": {"apart": {"NH3*": "N to 1 Mo", "Cl*": "Cl to 3 Mo", "HCl*": "it lies clear of the slab", "NH2*": "N to 2 Mo"}, "along_the_path": {"before": {"eV_against_the_top_on_the_structures_mesh": -0.37, "parting_N1–H4_Å": 1.08, "forming_H4–Cl5_Å": 1.9, "bonded": "N to 1 Mo"}, "top": {"eV_against_the_top_on_the_structures_mesh": 0.0, "parting_N1–H4_Å": 1.38, "forming_H4–Cl5_Å": 1.51, "bonded": "N to 2 Mo"}, "after": {"eV_against_the_top_on_the_structures_mesh": -0.51, "parting_N1–H4_Å": 3.03, "forming_H4–Cl5_Å": 1.31, "bonded": "N to 2 Mo"}}, "at_the_top": {"bonds_to_the_slab_Å": {"N1–Mo(s)": [2.19, 2.55]}, "own_bonds_Å": {"N1–H2": 1.02, "N1–H3": 1.03, "H4–Cl5": 1.51}, "bader_charge_e": -0.57, "bader_charges_e": {"N1": -1.16, "H2": 0.39, "H3": 0.36, "H4": 0.4, "Cl5": -0.55}, "work_function_eV": {"the_layer_alone": 4.63, "with_it": 5.13}, "wavenumbers_cm-1": "678i 66 77 94 219 374 481 588 720 817 1141 1258 1495 3337 3434", "to_the_nearest_spectators_Å": ["H2–Cl(l) 2.22", "H2–Cl(l) 2.60", "N1–Cl(l) 2.92"], "structure_Å": "N1 0.00 0.00 1.82; H2 0.83 -0.49 2.17; H3 -0.81 -0.39 2.32; H4 0.30 1.11 2.58; Cl5 0.74 2.21 3.51; Mo(s) 0.40 -1.49 -0.21; Mo(s) -0.46 0.95 -0.09; Cl(l) 1.60 -2.53 1.74; Cl(l) 3.25 0.34 1.74; Cl(l) -2.04 2.09 1.69"}}, "notes": ["HCl* is bound differently on the clean face (Cl to 1 Mo), so the two faces' values are of unlike states.", "The clean face's top is no saddle."], "doubts": ["Some of these results are doubtful; see the notes after them."], "notes_on_the_results": {"doubts": ["In rev-vdW-DF2 4 of 5 starts of HCl* on the clean face didn't stay as they were. The lowest of those became Cl* + H*, 2.54 eV below the given state, which may be short-lived."]}, "run_times": ["a search for a fragment's layers with the learned potential PET-MAD (80 atoms): 1,005 s on 16 vCPUs (AMD EPYC).", "anneals by molecular dynamics, and relaxations with a learned potential, and not DFT (74 atoms): 76 s on one shared H100.", "relaxations with a learned potential, and not DFT (74 atoms): 2 s on one shared H100.", "rev-vdW-DF2 relaxation of a slab in our DFT code, 5 runs (74 atoms): 46 to 153 s each on 16 vCPUs (AMD EPYC, Intel Xeon).", "rev-vdW-DF2 single point on a slab in our DFT code, with a search for lower electronic states, 4 runs (74 to 79 atoms): 24 to 526 s each on 16 vCPUs (AMD EPYC).", "a search for a fragment's poses with the learned potential PET-MAD (68 atoms): 48 s on 16 vCPUs (AMD EPYC).", "a search for a step's saddles with the learned potential PET-MAD, 2 runs (69 to 79 atoms): 540 to 590 s each on 16 vCPUs (AMD EPYC).", "a search for a fragment's poses among spectators with the learned potential PET-MAD (78 atoms): 232 s on 16 vCPUs (AMD EPYC).", "rev-vdW-DF2 search for a saddle and its ends in our DFT code, with the learned potential PET-MAD choosing the steps (79 atoms): 868 s on 16 vCPUs (AMD EPYC).", "r²SCAN+rVV10 single point on a slab in our DFT code, with a search for lower electronic states, 2 runs (74 to 79 atoms): 152 to 261 s each on 16 vCPUs (AMD EPYC).", "optB88-vdW single point on a slab in our DFT code, with a search for lower electronic states, 2 runs (74 to 79 atoms): 42 to 52 s each on 16 vCPUs (AMD EPYC).", "RPBE single point on a slab in our DFT code, with a search for lower electronic states, 2 runs (74 to 79 atoms): 41 to 42 s each on 16 vCPUs (AMD EPYC).", "rev-vdW-DF2 force constants of an adsorbate by finite differences in our DFT code (79 atoms): 404 s on 16 vCPUs (AMD EPYC)."]}